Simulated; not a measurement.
{"formula": "CeTeO5", "space_group": "C2/c", "property": "orbital make-up of the electronic states", "method": {"name": "r²SCAN, with Löwdin's projections of the states", "program": "our DFT code", "known_error": "In our tests on 61 crystals, our DFT code and VASP agreed within 0.05 eV on a centre and 1 point on a share nine times in ten, but another choice of orbitals often changes a share by 10 to 60% of itself, and typically moves a centre by 0.1 eV, or by 0.3 for an early metal's d and 0.7 for a metal's p."}, "notes": ["Our DFT code projects the states on free atoms' orbitals, made orthogonal by Löwdin's method, and our own script averages over energy, so counts and shares are approximate.", "A shell's centre is the mean energy of the middle 80% of its filled states, over all its element's atoms, and its marks are the means around their 10% and 90% points. Its count includes its share of the bonds, so a formally empty shell has one too.", "What a shell has below the lowest energy that is counted, as in the 2s bands of N, O and F, is left out, so its count can be short.", "Energies are from the valence-band top, and states are counted down to −12 eV, or −17 for Te 5s. A shell may have gaps between its marks, so its centre is a mean and needn't be a level. Weight in a distant band can pull a mark far out, and the centre too.", "The shares of the highest filled and the lowest empty state are means over any states that are degenerate with them. Those within 0.3 eV can differ, since a flatter band nearby can outweigh that state.", "The rest of the states lies in shells that aren't named, such as most elements' outer s, or in no orbital, as between the atoms. Most metals' empty p shells aren't projected on, so their neighbours' counts and shares take in part of that weight.", "The d shell of Ce is wide enough to take in part of the neighbours' states, so its weight in the filled states can be too high.", "These states are calculated without spin–orbit coupling, which would split Ce 4f and Te 5p.", "The remaining notes are on the crystal's structure and ground state.", "The gap in r²SCAN is typically 20 to 30% too narrow, by our tests.", "With spin–orbit coupling a gap in r²SCAN is usually too narrow, so it needn't be nearer the real one than the gap without."], "values": {"filled_shells": {"Ce 5d": {"electrons_per_atom": 1.4, "centre_eV": -3.08, "lower_mark_eV": -6.0, "upper_mark_eV": -1.4}, "Ce 4f": {"electrons_per_atom": 0.9, "centre_eV": -1.68, "lower_mark_eV": -3.6, "upper_mark_eV": -0.7}, "Te 5s": {"electrons_per_atom": 0.7, "centre_eV": -9.63, "lower_mark_eV": -13.9, "upper_mark_eV": -6.5}, "Te 5p": {"electrons_per_atom": 1.2, "centre_eV": -5.46, "lower_mark_eV": -8.0, "upper_mark_eV": -3.6}, "O 2p": {"electrons_per_atom": 4.8, "centre_eV": -2.34, "lower_mark_eV": -5.6, "upper_mark_eV": -0.8}}, "shares_within_0.3_eV_of_the_valence_band_top_percent": {"O 2p": 96, "Ce 4f": 3, "Ce 5d": 1, "the rest": 1}, "shares_within_0.3_eV_of_the_conduction_band_bottom_percent": {"Ce 4f": 97, "O 2p": 2}, "shares_of_the_highest_filled_state_percent": {"O 2p": 99}, "shares_of_the_lowest_empty_state_percent": {"Ce 4f": 97, "Te 5s": 1, "O 2p": 1, "Ce 5d": 1}}, "structure": {"cell": {"a": 8.861, "b": 6.521, "c": 7.614, "beta": 115.48}, "sites": [["Ce", "4e", 0, 0.4638, 0.25], ["Te", "4a", 0, 0, 0], ["O", "4e", 0, 0.0787, 0.25], ["O", "8f", 0.01, 0.29, 0.9712], ["O", "8f", 0.2351, 0.0171, 0.6205]], "relaxed_in": "r²SCAN", "starting_structure": "a calculated one from the Alexandria database"}, "ground_state": {"method": "r²SCAN", "program": "our DFT code", "energy_above_hull_meV_per_atom": 0, "magnetic_order": "none"}, "run_times": {"this_property": ["Our DFT code, r²SCAN single point with density of states (14 atoms, 100 k-points, 968-point k-mesh for the density of states): 39 s on 16 vCPUs (Intel Xeon)."]}}